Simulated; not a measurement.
{"formula": "SrMg2Rh2B", "space_group": "P4/mmm", "property": "plasma frequency and Fermi velocity", "method": {"name": "r²SCAN", "program": "The DFT code and BoltzTraP2 26.3.1", "known_error": "In our tests on 28 metals, its plasma frequencies missed the measured ones by 13% in the median and were mostly too high, most of all in the magnets Fe and FeSn, at 1.7 and 2.6 times the measured."}, "notes": ["BoltzTraP2 interpolated the bands from 432 irreducible k-points. The sums over the Fermi surface are at 300 K, without spin–orbit coupling. The plasma frequency is Drude's, unscreened. All electrons are taken to have one mean free path λ, which isn't calculated. Correlations that make electrons heavier are left out."], "structure": {"cell": {"a": 4.222, "c": 6.297}, "sites": [["Sr", "1a", 0, 0, 0], ["Mg", "2h", 0.5, 0.5, 0.255], ["Rh", "2e", 0, 0.5, 0.5], ["B", "1b", 0, 0, 0.5]], "relaxed_in": "r²SCAN", "starting_structure": "a calculated one from the Alexandria database"}, "values": {"plasma_frequency_eV": 3.9, "rms_fermi_velocity_1e5_m_per_s": 4.76, "resistivity_times_mean_free_path_1e-16_ohm_m2": 17.5, "lowest_plasma_frequency_eV": 3.65, "highest_plasma_frequency_eV": 4.38, "resistivity_times_mean_free_path_along_best_axis_1e-16_ohm_m2": 15.2, "resistivity_times_mean_free_path_along_worst_axis_1e-16_ohm_m2": 18.9}, "ground_state": {"method": "r²SCAN", "program": "dft", "energy_above_hull_meV_per_atom": 67, "magnetic_order": "none"}, "notes_on_the_results": {"notes": ["The plasma frequency is 3.65 eV in the ab plane and 4.38 along c, with a root mean square of 3.90. On their own k-mesh, these sums have 0.48 states per eV and atom at the Fermi level.", "The resistivity times λ is 18.9 × 10⁻¹⁶ Ω m² in the ab plane and 15.2 along c, with a harmonic mean of 17.5."]}, "run_times": {"this_property": ["r²SCAN single point with band energies, 2 runs (6 atoms, 392 k-points): 9 s (bands at 75 k-points) and 9 s (bands at 168 k-points) on 4 vCPUs (AMD EPYC).", "r²SCAN single point with band energies, 3 runs (6 atoms, 392 k-points): from 6 s (bands at 432 k-points) to 7 s (bands at 320 k-points) on 16 vCPUs (AMD EPYC), summing to 19 s.", "BoltzTraP2, band interpolation and Boltzmann transport, 3 runs (6 atoms, 3 bands): from 5 s (432 irreducible k-points) to 7 s (75 irreducible k-points) on 4 vCPUs (AMD EPYC), summing to 18 s.", "Together these used 7.5 vCPU-minutes."]}}